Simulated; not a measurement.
{"formula": "Zr(PO4)F", "space_group": "C2/c", "property": "refractive index and optical absorption", "method": {"name": "r²SCAN by independent particles, moved to HSE06's gap, without excitons, local fields, phonons or spin–orbit coupling", "program": "dft", "known_error": "In our tests on 54 crystals with direct gaps over 1.2 eV, it missed the refractive index measured below the gap by 3% on average, while Abbe numbers were about a quarter too high, and absorption near the edge was often only half the measured."}, "notes": ["The onsets share the error of HSE06's gap. In our tests on 19 crystals other than halides to which it gave over 6 eV, HSE06 missed the measured gap, mostly an edge of absorption, by 0.65 eV on average, and was usually too narrow.", "Coordinates of k are in the reciprocal axes of the conventional cell.", "The remaining notes are on the crystal's structure and ground state.", "The gap in r²SCAN is typically 20 to 30% too narrow, by our tests."], "values": {"refractive_index_at_long_wavelengths": 1.68, "electronic_permittivity": 2.82, "refractive_index_at_589_nm": 1.7, "refractive_index_at_589_nm_by_polarisation": {"at 57° from a": 1.64, "along b": 1.72, "at 30° from c": 1.74}, "birefringence_at_long_wavelengths": 0.092, "birefringence_at_589_nm": 0.101, "abbe_number": 47, "onset_of_direct_absorption_at_1_per_μm_eV": 6.28, "onset_above_band_gap_eV": 0.14, "onset_of_direct_absorption_at_10_per_μm_eV": 6.45, "direct_absorption_at_589_nm_per_μm": 0, "efficiency_of_an_ideal_solar_cell_0.5_μm_thick_by_direct_absorption_percent": 0.0}, "structure": {"cell": {"a": 7.717, "b": 7.373, "c": 7.715, "beta": 117.81}, "sites": [["Zr", "4c", 0.25, 0.25, 0], ["P", "4e", 0, 0.1303, 0.25], ["O", "8f", 0.0978, 0.2494, 0.1585], ["O", "8f", 0.1553, 0.0084, 0.408], ["F", "4e", 0, 0.6632, 0.25]], "relaxed_in": "r²SCAN", "starting_structure": "a guess, made by putting other elements into another crystal's structure, and relaxing or resizing it with learned potentials"}, "ground_state": {"method": "r²SCAN", "program": "dft", "energy_above_hull_meV_per_atom": 7, "magnetic_order": "none"}, "notes_on_the_results": {"notes": ["Every transition is moved up by 1.22 eV, which makes the least direct gap 6.22 eV, as in HSE06. The band gap in HSE06 is 6.14 eV, and without phonons nothing is absorbed between the two.", "The transition across r²SCAN's least direct gap, at the zone-boundary point k = (0.5, 0.5, −0.5), is forbidden or nearly so: its Kane energy 2|p|²/m is under 0.01 eV. The first transition at that point whose mean Kane energy is 1 eV or more lies 2.54 eV higher.", "Some polarisation reaches 1 per μm at 6.24 eV, and at 6.54 eV all of them do, a spread of 0.30 eV. The first polarisation lies at 28° from c and the last at 51° from a, 85° apart.", "Up to 13 eV, the mean ε₂, smoothed, has peaks of 4.2 at 7.0 eV, 1.9 at 8.8 eV and 2.9 at 12.6 eV."]}, "run_times": {"this_property": ["HSE06 single point with band energies (14 atoms, 45 k-points, bands at 7 k-points): 19 s on 16 vCPUs (AMD EPYC).", "r²SCAN single point with independent-particle optics, 2 runs (14 atoms, 96 k-points): 19 s (1 k-point for the optics, 37 empty bands) and 3.2 min (53 empty bands) on 4 vCPUs (AMD EPYC).", "Together these used 19 vCPU-minutes."]}}